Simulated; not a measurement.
{"formula": "DyP5", "space_group": "P2_1/m", "property": "effective masses", "method": {"name": "r²SCAN without spin–orbit coupling or phonons, as the bare bands' conductivity masses, averaged over each edge's carriers at 300 K", "program": "Our DFT code and BoltzTraP2 26.3.1"}, "notes": ["A carrier's mass is the harmonic mean over directions.", "The distance to the next band is the least at one k-point, among the states within 0.1 eV of the edge.", "Real 4f levels, which are left out, can lie within the gap, and then take the place of a band edge.", "Coordinates of k are in the reciprocal axes of the conventional cell.", "The remaining notes are on the crystal's structure and ground state.", "Dy is calculated as trivalent, with its 4f electrons held in the core, so their moment and levels are left out. Its PAW file is pslibrary's, regenerated with an added f projector that was set by agreement with VASP."], "caution": "Some of these results are doubtful; see the notes after them.", "structure": {"cell": {"a": 4.958, "b": 9.404, "c": 5.356, "beta": 102.34}, "sites": [["Dy", "2e", 0.0034, 0.25, 0.3476], ["P", "2e", 0.2795, 0.25, 0.8942], ["P", "4f", 0.2875, 0.529, 0.4035], ["P", "4f", 0.3845, 0.5921, 0.045]], "relaxed_in": "r²SCAN", "starting_structure": "a calculated one from the Materials Project"}, "values": {"electron_mass_mₑ": 0.49, "electron_masses_by_direction_mₑ": {"at 18° from the normal to the bc plane": 0.34, "at 18° from c": 0.45, "along b": 1.1}, "electron_density_of_states_mass_mₑ": 0.72, "effective_density_of_conduction_states_at_300_K_per_cm3": 1.5e+19, "conduction_bottom_at": "near k = (0, 0.08, 0.5)", "distance_to_the_next_conduction_band_eV": 0.73, "hole_mass_mₑ": 0.74, "hole_masses_by_direction_mₑ": {"at 12° from a": 0.52, "along b": 0.68, "at 12° from the normal to the ab plane": 1.6}, "hole_density_of_states_mass_mₑ": 0.76, "effective_density_of_valence_states_at_300_K_per_cm3": 1.7e+19, "valence_top_at": "zone-boundary point k = (0.5, 0, 0)", "distance_to_the_next_valence_band_eV": 0.19}, "ground_state": {"method": "r²SCAN", "program": "our DFT code", "energy_above_hull_meV_per_atom": 0, "magnetic_order_without_4f_moments": "none"}, "notes_on_the_results": {"notes": ["The gap of these bands, 0.30 eV, is well under HSE06's, 0.66, so their edges may be other states than the real ones, or have other shapes.", "The remaining notes are on the crystal's structure and ground state.", "In r²SCAN, a gap as narrow as this crystal's is often half the real one, or less."], "on_the_method": {"known_error": "These bands' gap is far from HSE06's, which our tests don't cover, and a light band's mass can then be off by a factor of two or more."}}, "run_times": {"this_property": ["Our DFT code, r²SCAN single point with band energies, 6 runs (12 atoms, 108 k-points): from 7 s (bands at 74 k-points) to 16 s (bands at 291 k-points) on 16 vCPUs (AMD EPYC), summing to 64 s.", "Our DFT code, r²SCAN single point with band energies (12 atoms, 108 k-points, bands at 1 k-point): 6 s on 4 vCPUs (AMD EPYC).", "BoltzTraP2, band interpolation and Boltzmann transport (12 atoms, 3 bands, 661 irreducible k-points): 30 s on 4 vCPUs (Intel Xeon).", "Together these used 19 vCPU-minutes."]}}